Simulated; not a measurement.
{"formula": "BaPd2Zn2", "space_group": "I4/mmm", "property": "relaxed structure and formation energy", "method": {"name": "r²SCAN", "program": "dft", "known_error": "On alloys and other crystals with few anions or none in our tests, it missed measured formation enthalpies by 0.05 eV per atom and volumes by 1.5% on average. Its competing phases and elements may have used any of our builds. Put on one zero, their energies agreed within 0.13 meV per atom in nine of ten, but about one magnetic run in fifty ended in another state."}, "notes": ["A learned potential took the relaxation's first steps, and DFT finished it. No distortion of lower symmetry was looked for, except any that an order of spins or orbitals brings, so the crystal may be unstable against one.", "The hull is built from a list of measured and predicted phases of these elements, in the same method. Most of those were relaxed by a learned potential and then loosely by DFT, which in a few left the potential's cell as it was.", "In our tests the cohesive energies of 22 transition metals missed by 0.4 eV per atom on average, and a compound carries its elements' errors in proportion.", "The states at the Fermi level are averaged over about 0.1 eV.", "The formation energy is relative to bcc Ba, fcc Pd (ferromagnetic in r²SCAN, unlike the real metal; the moments lower that metal by about 10 meV per Pd atom) and hcp Zn."], "values": {"formation_energy_eV_per_atom": -0.526, "energy_above_hull_meV_per_atom": 58, "cohesive_energy_eV_per_atom": 3.16, "band_gap_eV": 0.0, "states_at_fermi_level_per_eV_per_atom": 0.34, "unenhanced_sommerfeld_coefficient_mJ_per_K2_per_mol_of_atoms": 0.79, "density_g_per_cm3": 7.54, "volume_Å3_per_atom": 21.19, "magnetic_order": "none", "dimensions_of_bonding": 3, "is_polar": false, "nearest_neighbours_Å": {"Pd–Zn": 2.57, "Ba–Pd": 3.43}, "neighbours": {"Ba": "8 Pd at 3.43 Å and 8 Zn at 3.49 Å", "Pd": "4 Zn at 2.57 Å, 1 Pd at 2.81 Å and 4 Ba at 3.43 Å", "Zn": "4 Pd at 2.57 Å, 4 Zn at 3.13 Å and 4 Ba at 3.49 Å"}, "lowest_mixture_of_other_formulas": [{"formula": "BaPd3Zn2", "space_group": "P6/mmm", "share_of_atoms": 0.4, "formation_energy_eV_per_atom": -0.656, "structure_is_from": "Alexandria"}, {"formula": "BaPd2Zn3", "space_group": "Cmcm", "share_of_atoms": 0.4, "formation_energy_eV_per_atom": -0.529, "structure_is_from": "OQMD"}, {"formula": "BaPdZn", "space_group": "P6_3/mmc", "share_of_atoms": 0.2, "formation_energy_eV_per_atom": -0.546, "structure_is_from": "OQMD"}], "energy_above_that_mixture_meV_per_atom": 58}, "structure": {"cell": {"a": 4.428, "c": 10.81}, "sites": [["Ba", "2a", 0, 0, 0], ["Pd", "4e", 0, 0, 0.3702], ["Zn", "4d", 0, 0.5, 0.25]], "relaxed_in": "r²SCAN", "before_relaxation": {"source": "a calculated one from the Open Quantum Materials Database", "space_group": "I4/mmm", "cell": {"a": 4.48, "c": 10.9}, "sites": [["Ba", "2a", 0, 0, 0], ["Pd", "4e", 0, 0, 0.371], ["Zn", "4d", 0, 0.5, 0.25]]}}, "notes_on_the_results": {"notes": ["Another structure of this formula, one from Alexandria in space group Fddd, lies 23 meV per atom below the crystal. That structure has a formation energy of −0.549 eV per atom and 22.4 Å³ per atom, and is listed with 10 atoms in its primitive cell. On its own mesh of k-points, that structure's gap is zero in r²SCAN.", "No lower state came from starting with parallel spins."]}, "run_times": {"relaxation_and_ground_state": ["The learned potential PET-MAD, first guess at the structure, which DFT may not use (5 atoms): 11 s on 4 vCPUs (AMD EPYC).", "r²SCAN single point, 5 runs (5 atoms): from 9 s (288 k-points, light settings) to 16 s (864 k-points) on 4 vCPUs (Intel Xeon), summing to 61 s.", "r²SCAN relaxation (5 atoms, 400 k-points, 6 steps): 16 s on 4 vCPUs (Intel Xeon).", "r²SCAN single point with band energies (5 atoms, 400 k-points, bands at 184 k-points): 22 s on 4 vCPUs (Intel Xeon).", "Together these used 7.3 vCPU-minutes."]}}